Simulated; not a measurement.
{"formula": "Rh2InAl", "space_group": "P4/mmm", "property": "relaxed structure and formation energy", "method": {"name": "r²SCAN", "program": "dft", "known_error": "On alloys and other crystals with few anions or none in our tests, it missed measured formation enthalpies by 0.05 eV per atom and volumes by 1.5% on average. Its competing phases and elements may have used any of our builds. Put on one zero, their energies agreed within 0.13 meV per atom in nine of ten, but about one magnetic run in fifty ended in another state."}, "notes": ["A learned potential took the relaxation's first steps, and DFT finished it. No distortion of lower symmetry was looked for, except any that an order of spins or orbitals brings, so the crystal may be unstable against one.", "The hull is built from a list of measured and predicted phases of these elements, in the same method. Most of those were relaxed by a learned potential and then loosely by DFT, which in a few left the potential's cell as it was.", "In our tests the cohesive energies of 22 transition metals missed by 0.4 eV per atom on average, and a compound carries its elements' errors in proportion.", "The states at the Fermi level are averaged over about 0.1 eV.", "The formation energy is relative to fcc Rh, tetragonal In and fcc Al.", "Our list of phases has no other structure of this formula, so none was compared."], "values": {"formation_energy_eV_per_atom": -0.816, "energy_above_hull_meV_per_atom": 25, "cohesive_energy_eV_per_atom": 5.03, "band_gap_eV": 0.0, "states_at_fermi_level_per_eV_per_atom": 0.3, "unenhanced_sommerfeld_coefficient_mJ_per_K2_per_mol_of_atoms": 0.71, "density_g_per_cm3": 9.72, "volume_Å3_per_atom": 14.85, "magnetic_order": "none", "dimensions_of_bonding": 3, "is_polar": false, "nearest_neighbours_Å": {"Rh–Al": 2.58, "Rh–In": 2.8}, "neighbours": {"Rh": "4 Al at 2.58 Å, 4 In at 2.80 Å and 5 Rh (1 at 2.95 and 4 at 3.00 Å)", "In": "8 Rh at 2.80 Å and 4 In at 3.00 Å", "Al": "8 Rh at 2.58 Å and 4 Al at 3.00 Å"}, "shortest_distances_of_other_pairs_Å": {"In–Al": 3.3}, "lowest_mixture_of_other_formulas": [{"formula": "RhAl", "space_group": "Pm-3m", "share_of_atoms": 0.5, "formation_energy_eV_per_atom": -1.167, "structure_is_from": "the Materials Project"}, {"formula": "RhIn", "space_group": "Pm-3m", "share_of_atoms": 0.5, "formation_energy_eV_per_atom": -0.515, "structure_is_from": "the Materials Project"}], "energy_above_that_mixture_meV_per_atom": 25}, "structure": {"cell": {"a": 3.001, "c": 6.595}, "sites": [["Rh", "2g", 0, 0, 0.2765], ["In", "1c", 0.5, 0.5, 0], ["Al", "1d", 0.5, 0.5, 0.5]], "relaxed_in": "r²SCAN", "before_relaxation": {"source": "a calculated one from the Alexandria database", "space_group": "P4/mmm", "cell": {"a": 3.015, "c": 6.71}, "sites": [["Rh", "2g", 0, 0, 0.2776], ["In", "1c", 0.5, 0.5, 0], ["Al", "1d", 0.5, 0.5, 0.5]]}}, "notes_on_the_results": {"notes": ["The relaxed crystal is itself among the listed phases, one from Alexandria.", "No lower state came from starting with parallel spins."]}, "run_times": {"relaxation_and_ground_state": ["The learned potential PET-MAD, first guess at the structure, which DFT may not use (4 atoms): 10 s on 4 vCPUs (AMD EPYC).", "r²SCAN single point, 4 runs (4 atoms): from 4 s (576 k-points, light settings) to 7 s (576 k-points, spin-polarised, light settings) on 4 vCPUs (Intel Xeon), summing to 24 s.", "r²SCAN relaxation (4 atoms, 576 k-points, 7 steps): 9 s on 4 vCPUs (Intel Xeon).", "r²SCAN relaxation (4 atoms, 3,388 k-points, 4 steps): 7 s on 16 vCPUs (Intel Xeon).", "r²SCAN single point with band energies (4 atoms, 726 k-points, bands at 325 k-points): 9 s on 4 vCPUs (Intel Xeon).", "Together these used 5.3 vCPU-minutes."]}}